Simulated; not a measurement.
{"conductor": "CuAl2 (θ phase)", "space_group": "I4/mcm (140)", "shape": "a free-standing (110) film with both faces ending in Al that, as cut, lies 1.35 Å above the next layer, of Al", "atoms_in_the_bare_cut's_repeat": "Al6Cu2", "cover_on_the_upper_face": "O", "nominal_thickness_nm_at_r²SCAN's_lattice": 0.57, "series": ["The (110) films of CuAl2 (θ phase) with both faces ending in Al that, as cut, lies 1.35 Å above the next layer, of Al, with O on the upper face", "Covers on the 0.57 nm (110) film of CuAl2 (θ phase) with both faces ending in Al that, as cut, lies 1.35 Å above the next layer, of Al"], "about": "The ballistic conductance counts the channels that are open along the current, with the atoms at rest. It's the most that this perfect periodic structure could pass, with ideal contacts, and isn't a resistivity: a real line conducts far less once it's longer than a mean free path, and roughness can scatter its surface's states most.", "method": "Plane-wave PAW DFT in VASP, in r²SCAN, PBEsol and RPBE, at 450 eV, with the datasets O, Al and Cu, about 13 Å of vacuum and no dipole correction. The structure is r²SCAN's, and in PBEsol and RPBE it's scaled evenly to that method's own bulk volume, without being relaxed again. The self-consistent run, which gives the work function, has a Gaussian smearing of 0.06 eV, and k-points that span 60 Å or more. In its fixed potential we took the bands and their slopes at 2160 k-points in r²SCAN, on a mesh that is 4 times as fine near the Fermi level. Our own script then continued each level linearly across its cell of that mesh, found the chemical potential at 300 K, and averaged the number of open channels over the electrons' energies. The bulk's values are calculated likewise, along the same direction. The nominal thickness is that of a layer that holds the conductor's atoms at the bulk's mean volume for an atom. The adsorption energy is over the bare film and half of a molecule of O2, at 0 K and with no zero-point energy, so a negative one binds. 1 fΩ m² is 10⁻¹⁵ Ω m², and one quantum is 77.5 µS.", "structure_found_by": "It's a flat cut through the crystal. It keeps r²SCAN's bulk lattice along its plane, in the shortest repeat. PBEsol relaxed all its atoms, both as cut and from a shaken start with no symmetry. The shaken one ended no lower, to within 5 meV, so r²SCAN then relaxed the other. Longer repeats and other packings weren't searched, so it needn't be the lowest form, and a real film might reconstruct or break up. One O atom in each repeat was then set on the upper face at 6 places in turn, and the whole film was shaken and relaxed in PBEsol. Those ended up to 0.24 eV apart, and r²SCAN relaxed the lowest, in any symmetry that it nearly had and that cost it no energy. It did the same for the next that was over 0.02 eV higher, and this is the lower of the two. Other coverages, other orders and starts beneath the face weren't tried. The cover has one atom in each repeat of the bare film, or 4.9 per nm². It's perfectly ordered, so it changes the bands but scatters nothing. Its atoms lie 4.8 Å apart, in rows that are 4.2 Å apart and run at 0° to [001] and 61° to [1-1-1]. r²SCAN's relaxation has 0.1 eV of smearing, and k-points that span 40 Å or more. With those it also tried a start with parallel moments and one with mixed signs. No moment of 0.1 μB stayed that lowers the cell by 3 meV, so the final runs start with no spin.", "tests": "Our sums gave free electrons' exact conductance within 1% in one, two and three dimensions, but they can miscount at a node or a small gap, usually upwards, unless the mesh there is very fine. Several metals' bulk conductances are within about 1% of those that a second code, our DFT code, gave by another method, and CoSi's and CuAl2's within 3%. A finer mesh moved most tested bulks' by at most about 1%. In seven films, of Cu, Ru, Mo, NiAl, MoP, CoSi and NbAs, a cutoff of 600 eV, 5 Å more vacuum, denser k-points or a finer mesh for the bands moved r²SCAN's conductance by at most 1.1%, its excess energy by 0.4% and its work function by 0.03 eV (0.7%). ", "lab_check": "The conductance hasn't been checked against measurements. The work functions missed our check, on 24 clean faces of ten elements, in films of 1.5 nm or more, against Derry, Kern and Worth's recommended values (as arXiv:1902.07811 quotes them). On average r²SCAN's were 0.28 eV (5.9%) off, PBEsol's 0.20 eV (4.2%) and RPBE's 0.41 eV (8.7%), mostly too low, where our mark was 5%. Their changes between faces were 38 to 43% off, against a mark of 35%, though about 89% had the right sign.", "results": {"r²SCAN": {"ballistic_conductance_along": {"[001]": {"in_quanta_of_2e2_over_h_per_nm_of_width": 2.75, "per_area_of_the_cross_section_per_fOhm_m2": 0.378, "the_bulk's_per_fOhm_m2": 1.11, "over_the_bulk's": 0.339, "over_the_bare_film's": 0.437, "quanta_with_the_chemical_potential_shifted_by_eV": {"-0.2": 2.21, "-0.1": 2.19, "+0.1": 3.57, "+0.2": 4.23}, "conductivity_over_the_bulk's_if_all_states_had_one_lifetime": 0.216}, "[1-1-1]": {"in_quanta_of_2e2_over_h_per_nm_of_width": 2.67, "per_area_of_the_cross_section_per_fOhm_m2": 0.366, "the_bulk's_per_fOhm_m2": 0.955, "over_the_bulk's": 0.383, "over_the_bare_film's": 0.37, "quanta_with_the_chemical_potential_shifted_by_eV": {"-0.2": 1.77, "-0.1": 1.85, "+0.1": 3.64, "+0.2": 4.23}, "conductivity_over_the_bulk's_if_all_states_had_one_lifetime": 0.275}}, "density_of_states_at_the_chemical_potential_per_eV_and_atom_of_the_conductor": 0.216, "the_bulk's_density_of_states": 0.309, "mean_of_the_two_faces'_work_functions_eV": 4.97, "adsorption_energy_eV_per_atom": -4.28}, "PBEsol": {"lengths_scaled_by": 1.0025, "ballistic_conductance_along": {"[001]": {"in_quanta_of_2e2_over_h_per_nm_of_width": 3.2, "per_area_of_the_cross_section_per_fOhm_m2": 0.438, "the_bulk's_per_fOhm_m2": 1.14, "over_the_bulk's": 0.383, "over_the_bare_film's": 0.47, "quanta_with_the_chemical_potential_shifted_by_eV": {"-0.2": 2.32, "-0.1": 2.61, "+0.1": 3.98, "+0.2": 4.66}, "conductivity_over_the_bulk's_if_all_states_had_one_lifetime": 0.241}, "[1-1-1]": {"in_quanta_of_2e2_over_h_per_nm_of_width": 3.04, "per_area_of_the_cross_section_per_fOhm_m2": 0.415, "the_bulk's_per_fOhm_m2": 0.983, "over_the_bulk's": 0.423, "over_the_bare_film's": 0.387, "quanta_with_the_chemical_potential_shifted_by_eV": {"-0.2": 1.92, "-0.1": 2.25, "+0.1": 3.93, "+0.2": 4.53}, "conductivity_over_the_bulk's_if_all_states_had_one_lifetime": 0.298}}, "density_of_states_at_the_chemical_potential_per_eV_and_atom_of_the_conductor": 0.257, "the_bulk's_density_of_states": 0.327, "mean_of_the_two_faces'_work_functions_eV": 4.94, "adsorption_energy_eV_per_atom": -4.04}, "RPBE": {"lengths_scaled_by": 1.0202, "ballistic_conductance_along": {"[001]": {"in_quanta_of_2e2_over_h_per_nm_of_width": 3.21, "per_area_of_the_cross_section_per_fOhm_m2": 0.432, "the_bulk's_per_fOhm_m2": 1.13, "over_the_bulk's": 0.383, "over_the_bare_film's": 0.492, "quanta_with_the_chemical_potential_shifted_by_eV": {"-0.2": 2.31, "-0.1": 2.61, "+0.1": 4.01, "+0.2": 4.74}, "conductivity_over_the_bulk's_if_all_states_had_one_lifetime": 0.244}, "[1-1-1]": {"in_quanta_of_2e2_over_h_per_nm_of_width": 3.1, "per_area_of_the_cross_section_per_fOhm_m2": 0.417, "the_bulk's_per_fOhm_m2": 0.971, "over_the_bulk's": 0.429, "over_the_bare_film's": 0.417, "quanta_with_the_chemical_potential_shifted_by_eV": {"-0.2": 1.91, "-0.1": 2.3, "+0.1": 3.96, "+0.2": 4.55}, "conductivity_over_the_bulk's_if_all_states_had_one_lifetime": 0.304}}, "density_of_states_at_the_chemical_potential_per_eV_and_atom_of_the_conductor": 0.252, "the_bulk's_density_of_states": 0.335, "mean_of_the_two_faces'_work_functions_eV": 4.84, "adsorption_energy_eV_per_atom": -3.81}}, "agreement_on_the_conductance_per_area": {"[001]": {"range_across_methods_as_percent_of_their_mean": 15, "it_is": "below the bulk's in every method"}, "[1-1-1]": {"range_across_methods_as_percent_of_their_mean": 13, "it_is": "below the bulk's in every method"}}, "inside_the_film": {"about": "In r²SCAN. The shares of the conductance along [001] weigh each state by its projections on the atoms' spheres, which favour d orbitals.", "layers": 5, "spacings_of_the_top_layers_in_the_bulk_and_here_A": [[1.349, 1.597], [0.77, 0.499], [0.77, 0.986]], "the_cover": {"atoms_per_nm2": 4.9, "height_over_the_conductor's_highest_atom_A": 1.04, "bonds_within_1.25_times_its_shortest_A": {"Al": [1.72, 1.72]}, "percent_of_the_conductance": 7.8}, "percent_of_the_conductance_by_layer_from_the_top": [["Al2", 9.7], ["Al", 7.1], ["Cu2", 47.8], ["Al", 10.9], ["Al2", 16.7]]}, "structure_in_r²SCAN": {"repeat_A": [[4.7938, 0.0, 0.0], [2.3969, 4.2391, 0.0]], "currents'_directions": {"[001]": [1.0, 0.0, 0.0], "[1-1-1]": [0.492, -0.87, 0.0]}, "atoms_A": [["Al", 2.365, 3.493, 7.469], ["Al", 2.465, 0.758, 7.469], ["Al", 4.812, 2.125, 8.683], ["Cu", 6.011, 4.245, 9.788], ["Cu", 3.614, 4.245, 9.55], ["Al", 2.415, 2.125, 10.169], ["Al", 4.655, 3.365, 11.766], ["Al", 0.175, 0.886, 11.766], ["O", 1.217, 0.006, 12.809]]}, "run_times": ["r²SCAN relaxation of a bulk crystal, in VASP, 4 runs (1 to 6 atoms): 12 to 274 s each on 16 vCPUs (AMD EPYC).", "r²SCAN bands of a bulk crystal, in VASP (6 atoms): 454 s on 32 vCPUs (AMD EPYC).", "PBEsol relaxation of a bulk crystal, in VASP, 4 runs (1 to 6 atoms): 6 to 126 s each on 16 vCPUs (AMD EPYC).", "PBEsol bands of a bulk crystal, in VASP (6 atoms): 163 s on 32 vCPUs (AMD EPYC).", "RPBE relaxation of a bulk crystal, in VASP, 4 runs (1 to 6 atoms): 6 to 134 s each on 16 vCPUs (AMD EPYC).", "RPBE bands of a bulk crystal, in VASP (6 atoms): 176 s on 32 vCPUs (Intel Xeon).", "PBEsol relaxation of a film, in VASP, 10 runs (8 to 9 atoms): 85 to 1,389 s each on 16 vCPUs (AMD EPYC, Intel Xeon).", "r²SCAN relaxation of a film, in VASP, 3 runs (8 to 9 atoms): 445 to 1,488 s each on 16 vCPUs (AMD EPYC).", "r²SCAN single point of a film, in VASP, 7 runs (8 to 9 atoms): 288 to 768 s each on 16 vCPUs (AMD EPYC, Intel Xeon).", "r²SCAN bands of a film, in VASP, 2 runs (8 to 9 atoms): 3,696 to 7,266 s each on 16 vCPUs (AMD EPYC, Intel Xeon).", "r²SCAN single point of a bulk crystal, in VASP, 2 runs (1 to 6 atoms): 20 to 382 s each on 16 vCPUs (AMD EPYC).", "PBEsol bands of a film, in VASP, 2 runs (8 to 9 atoms): 1,543 to 4,403 s each on 16 vCPUs (AMD EPYC, Intel Xeon).", "PBEsol single point of a bulk crystal, in VASP, 2 runs (1 to 6 atoms): 5 to 424 s each on 16 vCPUs (AMD EPYC).", "RPBE bands of a film, in VASP, 2 runs (8 to 9 atoms): 1,400 to 3,727 s each on 16 vCPUs (AMD EPYC, Intel Xeon).", "RPBE single point of a bulk crystal, in VASP, 2 runs (1 to 6 atoms): 37 to 441 s each on 16 vCPUs (AMD EPYC).", "PBEsol relaxation of a film, in VASP, which ended unfinished (9 atoms): 1,824 s on 16 vCPUs (Intel Xeon).", "r²SCAN relaxation of a molecule, in VASP, 2 runs (2 atoms): 24 to 63 s each on 16 vCPUs (AMD EPYC).", "r²SCAN single point of a molecule, in VASP (2 atoms): 34 s on 16 vCPUs (AMD EPYC).", "PBEsol single point of a film, in VASP (8 atoms): 132 s on 16 vCPUs (AMD EPYC).", "PBEsol relaxation of a molecule, in VASP, 2 runs (2 atoms): 14 to 30 s each on 16 vCPUs (AMD EPYC).", "PBEsol single point of a molecule, in VASP (2 atoms): 14 s on 16 vCPUs (AMD EPYC).", "RPBE single point of a film, in VASP (8 atoms): 136 s on 16 vCPUs (AMD EPYC).", "RPBE relaxation of a molecule, in VASP, 2 runs (2 atoms): 17 to 28 s each on 16 vCPUs (AMD EPYC).", "RPBE single point of a molecule, in VASP (2 atoms): 13 s on 16 vCPUs (AMD EPYC)."]}